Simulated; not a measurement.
{"formula": "Fe3Nb(PO4)6", "space_group": "R3", "property": "relaxed structure and formation energy", "method": {"name": "r²SCAN+U (U = 2.5 eV on Fe)", "program": "dft", "known_error": "On oxides and halides with a U in our tests, it missed measured formation enthalpies by 0.03 eV per atom and volumes by 1% on average. Its competing phases and elements may have used any of our builds. Put on one zero, their energies agreed within 0.13 meV per atom in nine of ten, but about one magnetic run in fifty ended in another state."}, "notes": ["A learned potential took the relaxation's first steps, and DFT finished it. No distortion of lower symmetry was looked for, except any that an order of spins or orbitals brings, so the crystal may be unstable against one.", "The hull is built from a list of measured and predicted phases of these elements, in the same method. Most of those were relaxed by a learned potential and then loosely by DFT, which in a few left the potential's cell as it was.", "The energies of the metals with a U, and of O₂, F₂ and Cl₂, each have a shift that is fitted to measured formation enthalpies.", "The states at the Fermi level are averaged over about 0.1 eV.", "A label such as Fe1 counts that element's sites, in the structure's order.", "The formation energy is relative to Fe's fitted energy, bcc Nb, black P (measured enthalpies usually start from red P or else from white P, which lies higher) and O₂'s fitted energy.", "r²SCAN+U can choose the wrong magnetic order, or give one to a crystal that really has none."], "caution": "Some of these results are doubtful; see the notes after them.", "structure": {"cell": {"a": 8.518, "c": 22.05}, "sites": [["Fe", "3a", 0, 0, 0], ["Fe", "3a", 0, 0, 0.219], ["Fe", "3a", 0, 0, 0.5065], ["Nb", "3a", 0, 0, 0.7214], ["P", "9b", 0.0087, 0.7197, 0.1114], ["P", "9b", 0.0502, 0.3835, 0.2758], ["O", "9b", -0.0126, 0.8033, 0.7702], ["O", "9b", 0.0139, 0.8201, 0.0536], ["O", "9b", 0.07, 0.2159, 0.5567], ["O", "9b", 0.0822, 0.2254, 0.2659], ["O", "9b", 0.1362, 0.4854, 0.6144], ["O", "9b", 0.1474, 0.4814, 0.3347], ["O", "9b", 0.1774, 0.7197, 0.8309], ["O", "9b", 0.1949, 0.742, 0.1215]], "relaxed_in": "r²SCAN+U (U = 2.5 eV on Fe)", "before_relaxation": {"source": "a calculated one from the Alexandria database", "space_group": "R3", "cell": {"a": 8.755, "c": 22.414}, "sites": [["Fe", "3a", 0, 0, 0], ["Fe", "3a", 0, 0, 0.2149], ["Fe", "3a", 0, 0, 0.5016], ["Nb", "3a", 0, 0, 0.7169], ["P", "9b", 0.0037, 0.7207, 0.1086], ["P", "9b", 0.0471, 0.3802, 0.274], ["O", "9b", 0.0147, 0.8198, 0.7659], ["O", "9b", 0.0213, 0.8265, 0.0522], ["O", "9b", 0.0373, 0.2042, 0.5527], ["O", "9b", 0.053, 0.2093, 0.2656], ["O", "9b", 0.1508, 0.4755, 0.6153], ["O", "9b", 0.1578, 0.4754, 0.3306], ["O", "9b", 0.1712, 0.7091, 0.8299], ["O", "9b", 0.173, 0.7147, 0.119]]}}, "values": {"formation_energy_eV_per_atom": -2.121, "energy_above_hull_meV_per_atom": 119, "band_gap_eV": 0.0, "states_at_fermi_level_per_eV_per_atom": 0.26, "unenhanced_sommerfeld_coefficient_mJ_per_K2_per_mol_of_atoms": 0.62, "density_g_per_cm3": 2.99, "volume_Å3_per_atom": 13.58, "magnetic_order": "ferrimagnetic", "kind_of_order_is_decided_in_this_method": true, "net_moment_μB_per_formula_unit": 9.0, "dimensions_of_bonding": 3, "is_polar": true, "nearest_neighbours_Å": {"P–O": 1.52, "Nb–O": 1.95, "Fe–O": 1.96}, "neighbours": {"Fe1 and Fe2": "6 O at 1.98 to 2.01 Å [FeO₆ octahedron, angles 85 to 96°]", "Fe3": "6 O (3 at 1.96 and 3 at 1.97 Å) [FeO₆ octahedron]", "Nb": "6 O (3 at 1.95 and 3 at 1.97 Å) [NbO₆ octahedron]", "P1 and P2": "4 O at 1.52 to 1.55 Å", "O1 and O6": "1 P at 1.54 to 1.55 Å and 1 Nb at 1.95 to 1.97 Å (P–O–Nb 148 to 159°)", "O2, O3, O4, O5, O7 and O8": "1 P at 1.52 to 1.54 Å and 1 Fe at 1.96 to 2.01 Å (P–O–Fe 141 to 159°)"}, "lowest_mixture_of_other_formulas": [{"formula": "Fe4(P2O7)3", "space_group": "P2_1/c", "share_of_atoms": 0.608, "formation_energy_eV_per_atom": -2.243, "structure_is_from": "the Materials Project"}, {"formula": "FeNb3(PO4)6", "space_group": "R3", "share_of_atoms": 0.333, "formation_energy_eV_per_atom": -2.632, "structure_is_from": "the Materials Project"}, {"formula": "O2", "share_of_atoms": 0.059}], "energy_above_that_mixture_meV_per_atom": 119}, "notes_on_the_results": {"notes": ["Through its 6 O, each Fe shares corners with 6 P. Through its 6 O, Nb shares corners with 6 P. Through its 4 O, each P shares corners with 3 Fe and 1 Nb.", "No other structure of this formula was found to lie lower.", "The Fe ions lie on a symmetry axis and, by a rough count from the net moment, may have their d level partly filled. Uniform strains that split it led to no clearly lower state, but no run started from a Jahn–Teller distortion that alternates from ion to ion. So r²SCAN+U could have missed a gap that needs such a distortion, or an order of the orbitals or charges.", "Occupations of the d shells' natural orbitals, out of 1 for each spin, with U = 2.5 eV on Fe: Fe1, majority 0.99 × 5 and minority 0.20 × 2, 0.10 × 3; Fe2, majority 0.99 × 5 and minority 0.20 × 2, 0.10, 0.09 × 2; Fe3, majority 0.99 × 3, 0.95 × 2 and minority 0.24 × 2, 0.10 × 3.", "The electrons with a U may settle in several states, and this is the lowest that a search found in this cell.", "Its Fermi level lies about 0.5 eV below a gap of about 2.1 eV, with 4 holes between them for every 34 atoms.", "The crystal comes out as a metal with its U, which suits insulators: a U favours moments, and an order of charges or orbitals that would open a gap can be missed."]}, "run_times": {"relaxation_and_ground_state": ["The learned potential PET-OMat, first guess at the structure, which DFT may not use (34 atoms): 18 s on 4 vCPUs (Intel Xeon).", "r²SCAN+U single point, 34 runs (spin-polarised): from 15 s (34 atoms, 25 k-points) to 6.6 min (68 atoms, 108 k-points) on 16 vCPUs (AMD EPYC), summing to 34 min.", "r²SCAN+U single point, 2 runs (34 atoms, 16 k-points, spin-polarised, light settings): 26 to 36 s each on 4 vCPUs (AMD EPYC).", "r²SCAN+U search for the lowest filling of the orbitals, 2 runs (34 atoms, 9 k-points, spin-polarised, light settings): 36 to 78 s each on 4 vCPUs (AMD EPYC).", "r²SCAN+U relaxation, 9 runs (spin-polarised): from 1.8 min (34 atoms, 98 k-points, 9 steps) to 14 min (68 atoms, 60 k-points, 10 steps) on 16 vCPUs (AMD EPYC), summing to 58 min.", "r²SCAN+U single point (34 atoms, 4×4×4 k-mesh, light settings): 36 s on 16 vCPUs (AMD EPYC).", "r²SCAN+U single point with band energies, 2 runs (34 atoms, 6×6×6 k-mesh, spin-polarised): 72 s (bands at 31 k-points) and 2.4 min (bands at 90 k-points) on 16 vCPUs (AMD EPYC).", "Together these used 26 vCPU-hours."]}}